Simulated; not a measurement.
{"formula": "BaReO4Cl", "space_group": "Pmn2_1", "property": "refractive index and optical absorption", "method": {"name": "r²SCAN by independent particles, moved to HSE06's gap, without excitons, local fields, phonons or spin–orbit coupling", "program": "dft", "known_error": "In our tests on 54 crystals with direct gaps over 1.2 eV, it missed the refractive index measured below the gap by 3% on average, while Abbe numbers were about a quarter too high, and absorption near the edge was often only half the measured."}, "notes": ["If p, d or f levels of Re form a band edge, spin–orbit coupling mixes them, which can brighten a weak or forbidden transition, though not one that parity forbids.", "The onsets share the error of HSE06's gap. In our tests on 35 oxides of early transition metals to which it gave over 4 eV, HSE06's gap was always wider than the measured one, mostly an edge of absorption, by 1.0 eV on average.", "The remaining notes are on the crystal's structure and ground state.", "The gap in r²SCAN is typically 20 to 30% too narrow, by our tests."], "caution": "Some of these results are doubtful; see the notes after them.", "structure": {"cell": {"a": 5.784, "b": 9.805, "c": 4.601}, "sites": [["Ba", "2a", 0, 0.1841, 0], ["Re", "2a", 0, 0.6319, 0.092], ["O", "2a", 0, 0.4648, 0.9734], ["O", "2a", 0, 0.6318, 0.465], ["O", "4b", 0.2487, 0.7178, 0.9855], ["Cl", "2a", 0, 0.961, 0.4939]], "relaxed_in": "r²SCAN", "starting_structure": "a calculated one, made by putting other elements into a structure from the Materials Project or the Crystallography Open Database and relaxing it with the learned potential PET-OMat"}, "values": {"refractive_index_at_long_wavelengths": 1.91, "electronic_permittivity": 3.64, "refractive_index_at_589_nm": 1.95, "refractive_index_at_589_nm_by_polarisation": {"along a": 1.95, "along b": 1.96, "along c": 1.94}, "birefringence_at_long_wavelengths": 0.012, "birefringence_at_589_nm": 0.014, "abbe_number": 32, "onset_of_direct_absorption_at_1_per_μm_eV": 4.96, "onset_above_band_gap_eV": 0.19, "onset_of_direct_absorption_at_10_per_μm_eV": 5.28, "direct_absorption_at_589_nm_per_μm": 0, "efficiency_of_an_ideal_solar_cell_0.5_μm_thick_by_direct_absorption_percent": 0.0}, "ground_state": {"method": "r²SCAN", "program": "dft", "energy_above_hull_meV_per_atom": 0, "magnetic_order": "none"}, "notes_on_the_results": {"notes": ["Every transition is moved up by 0.90 eV, which makes the least direct gap 4.86 eV, as in HSE06. The band gap in HSE06 is 4.77 eV, and without phonons nothing is absorbed between the two.", "The transition across r²SCAN's least direct gap, at Γ, is forbidden or nearly so: its Kane energy 2|p|²/m is under 0.01 eV. The first transition at that point whose mean Kane energy is 1 eV or more lies 1.58 eV higher.", "The polarisations' onsets lie close together: their spread, from where one reaches 1 per μm to where all do, is 0.08 eV.", "Up to 12 eV, the mean ε₂, smoothed by 0.1 eV, has peaks of 5.0 at 6.0 eV, 5.5 at 8.8 eV and 5.6 at 9.8 eV.", "Spin–orbit coupling, which is left out, narrows the least direct gap by 0.05 eV, and may move the onsets by as much."]}, "run_times": {"this_property": ["HSE06 single point with band energies (14 atoms, 24 k-points, bands at 5 k-points): 19 s on 16 vCPUs (Intel Xeon).", "r²SCAN single point with independent-particle optics (14 atoms, 90 k-points, 128 bands, k·p interpolation between the k-points): 1.7 min on 4 vCPUs (Intel Xeon).", "r²SCAN single point with independent-particle optics (14 atoms, 90 k-points, 1 k-point for the optics, 48 empty bands): 39 s on 4 vCPUs (Intel Xeon).", "Together these used 14 vCPU-minutes."]}}